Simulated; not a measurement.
{"formula": "Sr4O3F2", "space_group": "C2/m", "property": "infrared spectrum", "method": {"name": "r²SCAN, from the harmonic vibrations at Γ and the Born charges", "program": "dft", "known_error": "In our tests of r²SCAN on 200 measured infrared and Raman lines of 41 crystals, half of the frequencies were within 1.6% and nine in ten within 7%, soft ones worst, but no intensity was compared with a measurement."}, "notes": ["By symmetry, the optical modes are 8Ag + 4Bg, seen in Raman spectra alone; and 4Au + 8Bu, seen in infrared spectra alone.", "Only a few kinds of bond are examined in naming a mode's motion, so it may also stretch others.", "The lines are at their harmonic, transverse frequencies. Stability away from Γ wasn't calculated. Intensities are areas, averaged over directions and for a mole of the formula as it's written. A relative one has the largest as 100, and is null where symmetry forbids the line. Brackets give the direction of the field that is absorbed. Only the main shares of the kinetic energy are given.", "The remaining notes are on the crystal's structure and ground state.", "The gap in r²SCAN is typically 20 to 30% too narrow, by our tests."], "values": {"infrared_active_lines": 12, "strongest_line_cm-1": 243, "its_intensity_km_per_mol": 1072, "total_intensity_km_per_mol": 3929, "highest_polar_longitudinal_frequency_cm-1": 471, "lines": [{"frequency_cm-1": 82, "symmetry": "Ag", "relative_intensity": null, "raman_active": true, "kinetic_energy": "Sr 94%"}, {"frequency_cm-1": 97, "symmetry": "Bg", "relative_intensity": null, "raman_active": true, "kinetic_energy": "Sr 89%"}, {"frequency_cm-1": 99, "symmetry": "Bg", "relative_intensity": null, "raman_active": true, "kinetic_energy": "Sr 97%"}, {"frequency_cm-1": 103, "symmetry": "Au (∥ b)", "relative_intensity": 5, "raman_active": false, "kinetic_energy": "Sr 91%"}, {"frequency_cm-1": 133, "symmetry": "Ag", "relative_intensity": null, "raman_active": true, "kinetic_energy": "Sr 91%"}, {"frequency_cm-1": 153, "symmetry": "Bu (⊥ b)", "relative_intensity": 7, "raman_active": false, "kinetic_energy": "Sr 91%"}, {"frequency_cm-1": 165, "symmetry": "Bu (⊥ b)", "relative_intensity": 15, "raman_active": false, "kinetic_energy": "Sr 84%"}, {"frequency_cm-1": 185, "symmetry": "Ag", "relative_intensity": null, "raman_active": true, "kinetic_energy": "Sr 93%"}, {"frequency_cm-1": 201, "symmetry": "Au (∥ b)", "relative_intensity": 27, "raman_active": false, "kinetic_energy": "F 80%, Sr 19%", "motion": "stretches Sr–F"}, {"frequency_cm-1": 210, "symmetry": "Ag", "relative_intensity": null, "raman_active": true, "kinetic_energy": "Sr 57%, F 36%"}, {"frequency_cm-1": 221, "symmetry": "Bg", "relative_intensity": null, "raman_active": true, "kinetic_energy": "F 91%", "motion": "stretches Sr–F"}, {"frequency_cm-1": 233, "symmetry": "Ag", "relative_intensity": null, "raman_active": true, "kinetic_energy": "Sr 51%, F 47%", "motion": "stretches Sr–F"}, {"frequency_cm-1": 236, "symmetry": "Bu (⊥ b)", "relative_intensity": 19, "raman_active": false, "kinetic_energy": "F 64%, Sr 20%, O 16%", "motion": "stretches Sr–F"}, {"frequency_cm-1": 238, "symmetry": "Au (∥ b)", "relative_intensity": 58, "raman_active": false, "kinetic_energy": "O 93%", "motion": "stretches Sr–O"}, {"frequency_cm-1": 243, "symmetry": "Bu (⊥ b)", "relative_intensity": 100, "raman_active": false, "kinetic_energy": "O 62%, Sr 23%, F 15%", "motion": "stretches Sr–O"}, {"frequency_cm-1": 249, "symmetry": "Bu (⊥ b)", "relative_intensity": 24, "raman_active": false, "kinetic_energy": "O 59%, F 36%", "motion": "stretches Sr–O and Sr–F"}, {"frequency_cm-1": 278, "symmetry": "Bu (⊥ b)", "relative_intensity": 43, "raman_active": false, "kinetic_energy": "O 67%, F 24%", "motion": "stretches Sr–O"}, {"frequency_cm-1": 299, "symmetry": "Au (∥ b)", "relative_intensity": 51, "raman_active": false, "kinetic_energy": "O 95%", "motion": "stretches Sr–O"}, {"frequency_cm-1": 301, "symmetry": "Ag", "relative_intensity": null, "raman_active": true, "kinetic_energy": "F 81%", "motion": "stretches Sr–F"}, {"frequency_cm-1": 305, "symmetry": "Bg", "relative_intensity": null, "raman_active": true, "kinetic_energy": "O 94%", "motion": "stretches Sr–O"}, {"frequency_cm-1": 307, "symmetry": "Ag", "relative_intensity": null, "raman_active": true, "kinetic_energy": "O 83%", "motion": "stretches Sr–O"}, {"frequency_cm-1": 375, "symmetry": "Bu (⊥ b)", "relative_intensity": 13, "raman_active": false, "kinetic_energy": "O 69%, F 24%", "motion": "stretches Sr–O"}, {"frequency_cm-1": 406, "symmetry": "Ag", "relative_intensity": null, "raman_active": true, "kinetic_energy": "O 85%", "motion": "stretches Sr–O"}, {"frequency_cm-1": 413, "symmetry": "Bu (⊥ b)", "relative_intensity": 5, "raman_active": false, "kinetic_energy": "O 94%", "motion": "stretches Sr–O"}]}, "structure": {"cell": {"a": 12.256, "b": 3.626, "c": 9.265, "beta": 124.14}, "sites": [["Sr", "4i", 0.2321, 0, 0.2953], ["Sr", "4i", 0.4093, 0, 0.1099], ["O", "2a", 0, 0, 0], ["O", "4i", 0.2007, 0, 0.8166], ["F", "4i", 0.3634, 0, 0.62]], "relaxed_in": "r²SCAN", "starting_structure": "a calculated one from the Alexandria database"}, "ground_state": {"method": "r²SCAN", "program": "dft", "energy_above_hull_meV_per_atom": 81, "magnetic_order": "none"}, "notes_on_the_results": {"notes": ["The Born charges, as means over directions and each element's atoms, are 2.29 for Sr, −2.17 for O and −1.34 for F. A line's dipole needn't follow from the mean Born charges, since their principal values run from −2.54 to −1.64 for O and from −1.68 to −1.17 for F."]}, "run_times": {"this_property": ["r²SCAN DFPT Γ-point phonons, permittivity and Born charges with their ground state (9 atoms, 81 k-points, further k-points of its own for the field's response): 33 s on 16 vCPUs (Intel Xeon)."]}}